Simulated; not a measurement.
{"formula": "SrMg3Cl8", "space_group": "R-3m", "property": "effective masses", "method": {"name": "r²SCAN+rVV10 without spin–orbit coupling or phonons, as the bare bands' conductivity masses, averaged over each edge's carriers at 300 K", "program": "The DFT code and BoltzTraP2 26.3.1", "known_error": "In our tests against HSE06 with spin–orbit coupling, r²SCAN's mean masses were 8% off for the electrons of 12 semiconductors and 13% off for the holes of nine, which were mostly too light."}, "notes": ["A carrier's mass is the harmonic mean over directions.", "The distance to the next band is the least at one k-point, among the states within 0.1 eV of the edge.", "Spin–orbit coupling splits a degenerate valence top, and can make the holes' density-of-states mass lighter.", "The remaining notes are on the crystal's structure and ground state.", "The gap of a halide in r²SCAN+rVV10 is typically 25 to 35% too narrow, by our tests."], "values": {"electron_mass_mₑ": 0.47, "electron_masses_by_direction_mₑ": {"in the ab plane": 0.5, "along c": 0.43}, "electron_density_of_states_mass_mₑ": 0.47, "effective_density_of_conduction_states_at_300_K_per_cm3": 8e+18, "conduction_bottom_at": "Γ", "distance_to_the_next_conduction_band_eV": 0.81, "hole_mass_mₑ": 2.9, "hole_masses_by_direction_mₑ": {"in the ab plane": 2.3, "along c": 5.9}, "hole_density_of_states_mass_mₑ": 8.2, "effective_density_of_valence_states_at_300_K_per_cm3": 5.9e+20, "valence_top_at": "Γ", "distance_to_the_next_valence_band_eV": 0.0}, "structure": {"cell": {"a": 7.252, "c": 20.566}, "sites": [["Sr", "3a", 0, 0, 0], ["Mg", "9d", 0.5, 0, 0.5], ["Cl", "6c", 0, 0, 0.2349], ["Cl", "18h", 0.1633, 0.8367, 0.0985]], "relaxed_in": "r²SCAN+rVV10", "starting_structure": "a calculated one from the Alexandria database"}, "ground_state": {"method": "r²SCAN+rVV10", "program": "dft", "energy_above_hull_meV_per_atom": 44, "magnetic_order": "none"}, "notes_on_the_results": {"notes": ["Two bands meet at the valence top, to within 5 meV."]}, "run_times": {"this_property": ["r²SCAN+rVV10 single point with band energies, 2 runs (12 atoms, 50 k-points): 5 s (bands at 1 k-point) and 18 s (bands at 28 k-points) on 4 vCPUs (Intel Xeon).", "r²SCAN+rVV10 single point with band energies, 4 runs (12 atoms, 50 k-points): from 8 s (bands at 166 k-points) to 27 s (bands at 320 k-points) on 16 vCPUs, summing to 54 s.", "BoltzTraP2, band interpolation and Boltzmann transport (12 atoms, 6 bands, 375 irreducible k-points): 4 s on 4 vCPUs (Intel Xeon).", "Together these used 16 vCPU-minutes."]}}